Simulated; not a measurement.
{"formula": "Ti2PtAuAl2", "space_group": "P-6m2", "property": "Mössbauer parameters", "of": {"nucleus": "197Au"}, "method": {"name": "r²SCAN", "program": "dft", "known_error": "Those of linear gold(I) were 11 to 38% too small, and those of square-planar gold(III) up to 1.9 mm/s off, most of all where the measured one is near zero. These runs use the DFT code's usual PAW data, as the ground state did."}, "notes": ["The hyperfine field rests on the calculated magnetic order, leaves out its orbital and dipolar parts, which can be as large, and isn't given as a value. It has hardly been tested at this nucleus, and may be several times off.", "Spin–orbit coupling is left out, which can move the gradients at and beside Pt and Au. In our tests it moved some heavy elements' by next to nothing, and Bi's in Bi₂Se₃ by over half.", "The gradients are those of the magnetic state, whose order, uneven filling of the orbitals or slight distortion can give a site a gradient or an asymmetry that the structure's symmetry forbids.", "The line was fitted to shifts from −1.47 to +2.45 mm/s, so one outside that range may be further off.", "The remaining notes are on the crystal's structure and ground state.", "r²SCAN can give a metal moments that are too large, or that the real one lacks, and can choose the wrong order."], "structure": {"cell": {"a": 4.394, "c": 5.697}, "sites": [["Ti", "2g", 0, 0, 0.2403], ["Pt", "1c", "1/3", "2/3", 0], ["Au", "1f", "2/3", "1/3", 0.5], ["Al", "1d", "1/3", "2/3", 0.5], ["Al", "1e", "2/3", "1/3", 0]], "relaxed_in": "r²SCAN", "starting_structure": "a calculated one from the Open Quantum Materials Database"}, "values": {"sites": {"Au": {"isomer_shift_mm_per_s": null, "quadrupole_splitting_mm_per_s": 2.42, "Vzz_1e21_V_per_m2": 22.8, "asymmetry": 0, "Vzz_axis": "along c", "contact_hyperfine_field_T": null}}}, "ground_state": {"method": "r²SCAN", "program": "dft", "energy_above_hull_meV_per_atom": 0, "magnetic_order": "ferromagnetic"}, "notes_on_the_results": {"notes": ["The parameters are for atoms at rest. Velocities are for the γ ray of 77.3 keV. The splitting has the sign of eQVzz, for the ground level's tabulated quadrupole moment Q of +547 mb (Stone, IAEA, INDC(NDS)-0833, 2021).", "At Au the isomer shift comes out as +5.11 mm/s.", "At Au the calculation gives a contact hyperfine field of −40.6 T, counted as positive along the crystal's net spin moment.", "By Löwdin's projections in the DFT code, Au's d orbitals hold 9.52 electrons, and dxy + dx²−y² − (dxz + dyz)/2 − dz² is −0.04, with z along the axis of Vzz. These counts move charge from anions to cations, so they compare only between sites with like neighbours, and to about 0.03 electron. A positive imbalance makes Vzz more positive, but uneven p orbitals, which aren't counted, often outweigh it.", "The isomer shift is against a source in Pt, from the density at the nucleus by a straight line that is fitted to the measured shifts of 12 sites. It misses those by nearly a fifth of their range, so the shift isn't given as a value."]}, "run_times": {"this_property": ["r²SCAN single point with electric field gradients (6 atoms, 5,415 k-points, spin-polarised): 6.0 min on 4 vCPUs (Intel Xeon).", "r²SCAN single point with electric field gradients on a coarser k-mesh as a check (6 atoms, 2,475 k-points, spin-polarised): 2.3 min on 4 vCPUs (Intel Xeon).", "r²SCAN single point (6 atoms, 12×12×12 k-mesh, spin-polarised): 82 s on 4 vCPUs (AMD EPYC).", "Together these used 39 vCPU-minutes."]}}